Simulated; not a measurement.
{"formula": "Mg3ZnO4", "space_group": "Pm-3m", "property": "point defect", "of": {"defect": "interstitial Mg"}, "method": {"name": "HSE06 supercell at one k-point, with the atoms held where r²SCAN left them after a search in PBEsol, and corrected for its size", "program": "VASP 6.6.1, with our DFT code for the band gap and the permittivities, and pydefect 0.10.1 for the correction", "known_error": "This sort of defect wasn't checked systematically, but donors' levels deeper than 0.1 eV were 0.3 eV from measured ones on average, and anion vacancies' 0.5 eV."}, "notes": ["Charges from +2 to 0 were calculated, in a supercell of 96 atoms whose images lie 10.3 Å apart. There, at one mean-value k-point, away from Γ, VASP relaxed six defect structures with PBEsol, and then, with r²SCAN, the best at each charge that the defect held. A relaxation stops, often at its first step in the second functional, once it is predicted to gain under 4 meV more in the first or 8 meV in the second, and that gain is counted. One that runs out of steps may have up to 50 meV left. The size correction (after Kumagai and Oba) uses a static permittivity of 12.3.", "Only its likeliest places were calculated, so a lower one may have been missed. Only the nearest neighbours are listed, so longer bonds may be left out.", "The remaining notes are on the crystal's structure and ground state.", "The gap in r²SCAN is typically 20 to 30% too narrow, by our tests."], "caution": "Some of these results are doubtful; see the notes after them.", "structure": {"cell": {"a": 4.223}, "sites": [["Mg", "3c", 0, 0.5, 0.5], ["Zn", "1a", 0, 0, 0], ["O", "1b", 0.5, 0.5, 0.5], ["O", "3d", 0.5, 0, 0]], "relaxed_in": "r²SCAN", "starting_structure": "a calculated one from the Materials Project"}, "values": {"host_band_gap_eV": 4.2, "stable_charges": null, "transition_levels": [{"charges": "+2/+1", "above_valence_band_eV": null, "below_conduction_band_eV": null}, {"charges": "+1/0", "above_valence_band_eV": null, "below_conduction_band_eV": null}]}, "ground_state": {"method": "r²SCAN", "program": "our DFT code", "energy_above_hull_meV_per_atom": 22, "magnetic_order": "none"}, "notes_on_the_results": {"notes": ["VASP then ran HSE06 on three of the defect's structures and on the perfect cell, with the atoms held. Those are the states that were stable in r²SCAN or might become so, and the hybrid hasn't tested any other charge. The valence-band top is the perfect cell's highest level, moved by r²SCAN's step from its k-point to the true top, and the gap of 4.2 eV is HSE06's by our DFT code.", "As the Fermi level rises through the gap, the defect's charge seems to go from +2 to +1, then 0. (+2/+1) isn't settled: at a charge of +1, the search for a trapped electron found only one that has at most a quarter of its orbital on any one atom, and whose depth this method can't give. Such a carrier can still be a small polaron that one atom shares with its neighbours. By r²SCAN or r²SCAN+rVV10, with the self-interaction taken out, most that we examined had over two thirds of their orbital on seven atoms. (+1/0) isn't settled: at a charge of +1, the search for a trapped electron found only one that has at most a quarter of its orbital on any one atom, and whose depth this method can't give. It isn't known whether the defect can turn negative.", "Counting from the valence-band top, the study from r²SCAN's energies, in the same gap, has (+2/+1) not settled; (+1/0) not settled. Not all of that study's levels are settled.", "At a charge of +2, it has 6 O at 1.93 to 2.34 Å and 1 Zn at 2.27 Å, and one Zn atom has moved 1.9 Å away from it.", "These further numbers aren't settled. By HSE06's own states, at +2, +1 and 0, (+1/0) lies 0.07 eV inside the conduction band, and (+2/+1) lies 0.14 eV inside the conduction band. The energy of an electron in a wide orbital depends on the cell. At its one k-point, the perfect crystal's lowest empty level lies 0.93 eV above the conduction-band bottom, and the electron gains up to 0.14 eV by exchange with itself.", "HSE06 often makes so wide a gap too narrow, by a few tenths of an eV or, in the widest, by over 2 eV, so levels may lie further from one edge or both than is given, and one just inside the true gap may be missed."]}, "run_times": {"this_property": ["Our DFT code, r²SCAN single point (8 atoms, 128 k-points): 4 s on 4 vCPUs (AMD EPYC).", "Our DFT code, HSE06 single point with band energies (8 atoms, 5×5×5 k-mesh, bands at 1 k-point): 11 s on 16 vCPUs (AMD EPYC).", "Our DFT code, r²SCAN single point with band energies (8 atoms, 256 k-points, bands at 4 k-points): 3 s on 4 vCPUs (Intel Xeon 6975P-C).", "Our DFT code, r²SCAN DFPT Γ-point phonons, permittivity and Born charges with their ground state (8 atoms, 128 k-points, further k-points of its own for the field's response): 25 s on 4 vCPUs (Intel Xeon 6975P-C).", "pydefect, finite-size charge corrections, 13 runs: 2 to 4 s each on 4 vCPUs, summing to 36 s.", "Its runs, timed or not, include those on the perfect crystal, and the semilocal search for the defect's structures."]}}